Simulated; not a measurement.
{"formula": "AlPSe4", "space_group": "P-42c", "property": "large polarons", "method": {"name": "r²SCAN+rVV10, by Fröhlich's model and Feynman's solution of it, from the band masses, the Born charges and the vibrations at Γ, with the response to a field in r²SCAN", "program": "dft", "known_error": "In our tests on six simple semiconductors and halides, the electrons' coupling lay within 20% of the value that follows from measurements in five (listed by Devreese, arXiv:cond-mat/0004497) and was half of it in CuCl (whose measured phonon we took from memory), and holes, edges of d or f bands and compounds of Pb, Bi or Po weren't tested."}, "notes": ["Spin–orbit coupling is left out. Where an edge is made of the levels of Se, other than s levels, it can change that carrier's mass severalfold, and the other values change with the mass.", "Masses are in electron masses, at the polar phonons' energy from each band edge, and α is the Fröhlich coupling. The model leaves out short-range forces, which can trap a carrier whatever its α.", "The remaining notes are on the crystal's structure and ground state.", "The gap in r²SCAN+rVV10 is typically 20 to 30% too narrow, by our tests."], "values": {"electron_frohlich_coupling": 0.757, "electron_polaron_binding_meV": 27, "electron_polaron_mass_m_e": 0.94, "hole_frohlich_coupling": 0.782, "hole_polaron_binding_meV": 28, "hole_polaron_mass_m_e": 1.0, "mean_longitudinal_polar_phonon_meV": 35}, "structure": {"cell": {"a": 6.046, "c": 9.042}, "sites": [["Al", "2a", 0, 0, 0.25], ["P", "2b", 0.5, 0, 0.25], ["Se", "8n", 0.2048, 0.271, 0.6134]], "relaxed_in": "r²SCAN+rVV10", "starting_structure": "a guess, made by putting other elements into another crystal's structure, and relaxing or resizing it with learned potentials"}, "ground_state": {"method": "r²SCAN+rVV10", "program": "dft", "energy_above_hull_meV_per_atom": 0, "magnetic_order": "none"}, "notes_on_the_results": {"notes": ["ε∞ is 5.41 and ε₀ is 6.89, and 1/ε∞ − 1/ε₀, as a mean over directions, is 0.0395. The longitudinal polar modes that screen most lie between 11 and 55 meV. One mean stands for them only roughly.", "Electrons, at Γ: the conductivity mass is 0.82, and α uses ⟨√m⟩² = 0.83. Summed over the polar modes, α is 0.76, and with a mean phonon of 35 meV the length √(ħ/2mω) is 11.4 Å. The polaron is bound by 27.0 meV, and its mass is 0.94.", "Holes, at M: the conductivity mass is 0.89, and α uses ⟨√m⟩² = 0.90. Summed over the polar modes, α is 0.78, and with a mean phonon of 35 meV the length √(ħ/2mω) is 11.0 Å. The polaron is bound by 27.8 meV, and its mass is 1.0."]}, "run_times": {"this_property": ["r²SCAN+rVV10 finite-difference Γ-point phonons with their ground state (12 atoms, 75 k-points): 62 s on 16 vCPUs (AMD EPYC).", "r²SCAN DFPT permittivity and Born charges with their ground state (12 atoms, 75 k-points, further k-points of its own for the field's response): 15 s on 16 vCPUs (AMD EPYC).", "r²SCAN+rVV10 single point with band energies, 2 runs (12 atoms, 36 k-points, bands at 49 k-points): 11 s each on 16 vCPUs (AMD EPYC).", "r²SCAN+rVV10 single point with band energies (12 atoms, 36 k-points, bands at 7 k-points): 17 s on 4 vCPUs (AMD EPYC).", "Together these used 28 vCPU-minutes."]}}